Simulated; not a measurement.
{"material": "amorphous W₇₆Al₁₈Nb₆", "nominal_atomic_percent": {"Al": 18.0, "Nb": 6.0, "W": 76.0}, "how_its_cells_were_made": "The learned potential PET-MAD-S 1.6 cooled 6 melts of about 100 atoms (starting temperature 3200 to 3700 K) at 37 to 110 K/ps, with its pressure corrected to DFT's, to 45% of their starting temperature, and then to 300 K in a few ps. VASP, in r²SCAN at one k-point, without spin, then relaxed each glass's atoms and volume at 0 K. So fast a quench leaves more disorder than a real glass has, and the composition may really crystallise or unmix.", "cells": 6, "density": {"method": "The volume that VASP's r²SCAN gave after the learned potential's quench.", "known_error": "Against 31 measured amorphous metals it was 3% high on average, and its root-mean-square error in a change was 9%.", "g_per_cm3": 15.3}, "resistivity": {"method": "Calculated by the Kubo–Greenwood formula, in r²SCAN without spin, by our plane-wave PAW DFT code, at 500 eV on a shifted 3×3×3 mesh. The formula's delta function is broadened to a half-width of 0.1 eV at 1/e of its height. The cells' conductivities are averaged over the axes and then over the cells. The structure is VASP's relaxed one, with no thermal motion, so the temperature enters only by the Fermi function. Spin–orbit coupling, localisation beyond the cell, and a real sample's impurities, voids and surfaces are left out.", "known_error": "It narrowly missed our bar on 93 measured amorphous metals with under 40% of Mn, Fe and Co. It was about 10% low on average, and the root-mean-square error of the logarithm was 26% (32% among films), against 53% for one constant. By a split made afterwards, the 71 that are based on transition metals give 21% against 28%, with 83% of clearly different pairs in the right order, where our bar is 85%. All ten that measure over 300 µΩ cm came out at 0.4 to 0.7 of that. Only one of the 93 held nitrogen, and none was a boride or phosphide of an early transition metal.", "numerical_tests": "In tests on other cells, a 4×4×4 mesh moved seven resistivities by −2 to +7%. In PBEsol, 200 atoms moved three glasses' by about 1%, and raised a better conductor's by 19%. Our own sum on VASP's matrix elements agreed within 3% in three cells, in r²SCAN and PBEsol.", "cautions": ["Some of these results are doubtful; see the notes after them."], "at_300_k_microohm_cm": 164.0, "its_standard_error_over_the_cells": 1.0, "by_cell_microohm_cm": {"1": 161.0, "2": 163.0, "3": 160.0, "4": 166.0, "5": 168.0, "6": 166.0}, "at_other_broadenings_microohm_cm": {"0.05 eV": 172.0, "0.2 eV": 159.0, "0.4 eV": 151.0}, "notes_on_the_results": {"cautions": ["In cells 3 and 6, Bragg reflections are stronger than in most of our glasses, and such partial order can lower the resistivity.", "In cells 2, 3, 4 and 5, the program found no broadening at which the conductivity is level at 300 K.", "Among the checked alloys that were calculated at 100 to 200 µΩ cm, one constant did as well as this method (22%), so a small difference from another such alloy may not be real."]}}, "thermal_conductivity": {"method": "The electrons' part is from the same Kubo–Greenwood sums, in r²SCAN without spin, by our plane-wave PAW DFT code. The vibrations' part is by the harmonic theory of Allen and Feldman, in r²SCAN without spin, by our plane-wave PAW DFT code. That relaxed the atoms of cells 1 and 2 again, and found the force constants by perturbation theory, at 500 eV and Γ with the levels smeared by 0.2 eV. They were interpolated to 4×4×4 wavevectors, and the theory's delta function was given a standard deviation of 0.48 to 0.49 meV. The structure is frozen at every temperature. Anharmonicity and the long free paths of sound waves are left out.", "known_error": "It failed our check on 17 totals from laboratories, with a root-mean-square error of the logarithm of 44%, against 42% for a guess from one resistivity for all. Without one paper's three Fe–Sn films, whose values are indirect, those are 27 and 39%. By a split made afterwards, the seven non-magnetic ones, all bulk glasses of Zr or Pd, give 9 and 15%, but are too few to judge by. The electrons' part has the resistivity's error. In five non-magnetic glasses the vibrations' part was 0.4 to 0.8 of what the measured total leaves after the Wiedemann–Franz law. Only room temperature was compared.", "total_at_300_k_w_per_m_k": 4.98, "electrons_part_at_300_k_w_per_m_k": 4.47, "their_lorenz_number_v2_per_k2": 2.44e-08, "vibrations_part_at_300_k_w_per_m_k": 0.51, "total_by_temperature_w_per_m_k": {"100 K": 1.91, "150 K": 2.7, "200 K": 3.46, "250 K": 4.22, "300 K": 4.98, "400 K": 6.53, "500 K": 8.14, "600 K": 9.78}}, "thermopower": {"method": "The same Kubo–Greenwood sums, in r²SCAN without spin, by our plane-wave PAW DFT code.", "known_error": "It isn't converged in the mesh or the broadening, and halving or doubling that flipped its sign in about a third of 270 alloys. In three papers' nine glasses, eight of them based on Ca or Ga, its sign was right, and its root-mean-square error was 4 µV/K, against 6 for guessing zero. It didn't follow their changes with composition.", "at_300_k_microvolt_per_k": -1.6, "its_standard_error_over_the_cells": 1.0, "at_other_broadenings_microvolt_per_k": {"0.05 eV": -3.0, "0.2 eV": -0.2}}, "density_of_states": {"method": "Our sums over the same levels, in r²SCAN without spin, by our plane-wave PAW DFT code, each broadened by exp(−x²/s²) with s = 0.15 eV, and counting both spins.", "known_error": "It wasn't checked against measurements. A measured Sommerfeld coefficient is larger than the bare one, by the electrons' coupling to vibrations and spins.", "at_the_fermi_level_per_ev_and_atom": 0.59, "bare_sommerfeld_coefficient_mj_per_k2_and_mole_of_atoms": 1.4, "by_depth_below_the_fermi_level_per_ev_and_atom": {"0.5 eV": 0.71, "1 eV": 0.83, "1.5 eV": 0.94, "2 eV": 1.07, "2.5 eV": 1.16, "3 eV": 1.13, "3.5 eV": 0.9, "4 eV": 0.64, "4.5 eV": 0.63, "5 eV": 0.66, "5.5 eV": 0.54, "6 eV": 0.33, "6.5 eV": 0.24, "7 eV": 0.19, "7.5 eV": 0.14, "8 eV": 0.13}}, "thermodynamics": {"method": "Our harmonic sums over the modes of cells 1 and 2, in r²SCAN without spin, by our plane-wave PAW DFT code, at constant volume and with no part for electrons or spins.", "known_error": "They weren't checked against measurements. They leave out anharmonicity, expansion, the glass transition and the configurational entropy.", "heat_capacity_j_per_g_k": {"100 K": 0.107, "150 K": 0.132, "200 K": 0.145, "250 K": 0.152, "300 K": 0.156, "400 K": 0.16, "500 K": 0.162, "600 K": 0.163}, "vibrational_entropy_at_300_k_j_per_k_and_mole_of_atoms": 34.9, "zero_point_energy_mev_per_atom": 31.1}, "notes_on_the_results": {"remarks": ["2 of the 6 melts showed Bragg peaks at first, and ended amorphous only when cooled again, faster."]}, "run_times": ["r²SCAN ground state and Kubo–Greenwood sums in our DFT code, 6 runs (100 atoms): 231 to 257 s each on 16 vCPUs (AMD EPYC).", "r²SCAN relaxation, perturbation theory and Allen–Feldman sums in our DFT code, 2 runs (100 atoms): 714 to 866 s each on 16 vCPUs (AMD EPYC)."]}